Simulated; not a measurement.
{"formula": "AgCuAl2Te4", "space_group": "I-4", "property": "point defect", "of": {"defect": "Te vacancy"}, "method": {"name": "r²SCAN+rVV10 supercell at one k-point, searched from several starting structures in PBEsol, corrected for its size, and set against HSE06's band edges", "program": "VASP 6.6.1, with our DFT code for the band edges and the permittivity, and pydefect 0.10.1 for the correction", "known_error": "Seven anion vacancies' levels were 0.6 eV from measured ones on average; formation energies were 0.5 eV off for Schottky and Frenkel pairs, nearly all in halides, and a like calculation of neutral oxygen vacancies was 0.8 eV off."}, "notes": ["Charges from +2 to −4 were calculated, in a supercell of 48 atoms whose images lie 11.5 Å apart. There, at one mean-value k-point, away from Γ, VASP relaxed 24 defect structures with PBEsol, and then, with r²SCAN+rVV10, the best at each charge that the defect held. A relaxation stops, often at its first step in the second functional, once it is predicted to gain under 4 meV more in the first or 8 meV in the second, and that gain is counted. One that runs out of steps may have up to 50 meV left. The size correction (after Kumagai and Oba) uses a static permittivity of 9.7 to 9.9 by axis.", "The remaining notes are on the crystal's structure and ground state.", "r²SCAN+rVV10 puts Cu's and Ag's filled d levels too high, so such a compound's gap is typically 0.6 to 1.1 eV too narrow, and can close.", "With spin–orbit coupling a gap in r²SCAN+rVV10 is usually too narrow, so it needn't be nearer the real one than the gap without."], "caution": "Some of these results are doubtful; see the notes after them.", "structure": {"cell": {"a": 6.16, "c": 12.05}, "sites": [["Ag", "2a", 0, 0, 0], ["Cu", "2c", 0, 0.5, 0.25], ["Al", "2b", 0, 0, 0.5], ["Al", "2d", 0, 0.5, 0.75], ["Te", "8g", 0.2372, 0.2445, 0.3692]], "relaxed_in": "r²SCAN+rVV10", "starting_structure": "a calculated one from the Open Quantum Materials Database"}, "values": {"host_band_gap_eV": 2.12, "stable_charges": [2, 0, -1, -2], "transition_levels": [{"charges": "+2/0", "above_valence_band_eV": 0.11, "below_conduction_band_eV": 2.01}, {"charges": "0/-1", "above_valence_band_eV": 1.24, "below_conduction_band_eV": 0.88}, {"charges": "-1/-2", "above_valence_band_eV": 1.64, "below_conduction_band_eV": 0.49}], "formation_energy_with_fermi_level_at_valence_band_top_eV": {"+2": 1.92, "+1": 2.71, "0": 2.14, "-1": 3.38, "-2": 5.02, "-3": 7.52}, "formation_energy_with_fermi_level_in_mid_gap_eV": 2.14, "growth_for_these_energies": {"favours_the_defect": "most", "chemical_potentials_from_elements_at_0_K_eV": {"Te": -0.45}, "in_equilibrium_with": ["the phases into which the crystal would decompose, in its place", "solid AgAlTe₂ from the Materials Project", "solid Cu₃Al from the Materials Project", "solid CuAl₅Te₈ (structure by analogy)"]}, "opposite_growth": {"chemical_potentials_from_elements_at_0_K_eV": {"Te": 0.0}, "in_equilibrium_with": ["the phases into which the crystal would decompose, in its place", "elemental Te"], "adds_to_formation_energy_eV": 0.45}, "unpaired_electrons": {"+2": 0, "0": 0, "-1": 1, "-2": 0}, "capture_of_a_carrier": {"charge_before": -1, "captures": "hole", "zero_phonon_line_eV": 1.24, "relaxation_energy_eV": 0.21, "mean_phonon_energy_meV": 24, "huang_rhys_factor": 9.0, "classical_barrier_to_nonradiative_capture_eV": 1.24, "emission_peak_if_radiative_eV": 1.03, "emission_width_at_300_K_eV": 0.25}}, "ground_state": {"method": "r²SCAN+rVV10", "program": "our DFT code", "energy_above_hull_meV_per_atom": 7, "magnetic_order": "none"}, "notes_on_the_results": {"notes": ["Aligned by the mean electrostatic potential, HSE06's valence-band top lies 0.43 eV below r²SCAN+rVV10's, and its conduction-band bottom 0.10 eV above r²SCAN+rVV10's, whose gap is 1.60 eV with the supercell's settings. These values leave out spin–orbit coupling, which narrows the ground state's gap by 0.14 eV. Unless it is said below, a deep level stays put while those edges move, so its depth changes by that edge's shift.", "The level (+2/0) takes more than one electron at once (negative U), and there the charge +1 lies 0.67 eV higher.", "At a charge of +2, one Al atom nearby moves 1.2 Å away from the site, and then has 3 Te at 2.56 to 2.61 Å and 1 Ag at 2.82 Å, while one other Al atom moves 1.0 Å away from the site. At a charge of 0, one Ag atom nearby moves 2.7 Å, into the empty site, and then has 2 Al at 2.59 Å and 1 Cu at 2.74 Å. At a charge of −1, with one unpaired electron and 68% of the atoms' spin on one Ag, two Al and two Te, one Ag atom nearby moves 2.7 Å, into the empty site, and then has 2 Al at 2.50 to 2.53 Å and 1 Cu at 2.73 Å. At a charge of −2, one Ag atom nearby moves 2.3 Å, into the empty site, and then has 2 Al at 2.45 to 2.57 Å and 1 Cu at 2.56 Å.", "These energies put the crystal 7 meV per atom above its competing phases of other formulas, which is within the functional's error, so it is taken as level with them, which narrows the chemical potentials' range or fixes them.", "At a charge of −1 the defect can capture a hole from the valence-band top, which frees 1.24 eV. The atoms then move, by 4.6 amu^½ Å in mass-weighted distance, and give 0.21 eV to phonons, so the emission peaks at 1.03 eV. Of that relaxation, 0.03 eV is the correction for the cell's size, mostly for the ions' polarisation beyond it. The motion and its forces are only those within the cell. By the forces that set off that motion, the phonons' mean energy is 24 meV, and so the Huang–Rhys factor is 9.0. That makes the band 0.17 eV wide at half its height in the cold, and 0.25 eV at 300 K. The two states' parabolas cross 1.2 eV up, which is the classical barrier to capture without light. Any error in HSE06's gap passes into these energies. Stiff modes rule the phonons' mean energy, so the Huang–Rhys factor is a lower bound. In our tests in GaN, this method's emission peaks were 0.15 to 0.9 eV too low.", "That near the valence-band top, and at so high a charge, (+2/0) may not lie in the gap at all, given the error of the correction for the cell's size.", "With the Fermi level at the valence-band top, the formation energy is 10.28 eV at a charge of −4. By these runs that charge is never stable, and in a larger cell the defect may not keep it.", "The size correction reaches 2.1 eV, so the energy at a charge of −3 is less sure. The level (+2/0) lies inside r²SCAN's own valence band, and would leave the gap if it moved with that edge to HSE06's. At a charge of 0, −1 and −2 it has in effect become Ag on Te's site beside a vacancy of Ag. No barrier to that change was calculated, so a plain vacancy may persist, with other levels. Only the nearest neighbours are listed, so longer bonds may be left out."]}, "run_times": {"this_property": ["Our DFT code, r²SCAN single point, 2 runs (8 atoms): 10 s (36 k-points) and 19 s (200 k-points) on 4 vCPUs (AMD EPYC).", "Our DFT code, r²SCAN single point with band energies, 3 runs (8 atoms): from 14 s (36 k-points, bands at 18 k-points) to 20 s (36 k-points, bands at 62 k-points) on 4 vCPUs (AMD EPYC), summing to 48 s.", "Our DFT code, HSE06 single point with band energies (8 atoms, 4×4×4 k-mesh, bands at 2 k-points): 80 s on 16 vCPUs (AMD EPYC).", "Our DFT code, r²SCAN DFPT Γ-point phonons, permittivity and Born charges with their ground state (8 atoms, 75 k-points, 6×6×6 k-mesh for the density and further k-points of its own for the field's response): 62 s on 16 vCPUs (AMD EPYC).", "pydefect, finite-size charge corrections, 27 runs: 2 to 3 s each on 4 vCPUs, summing to 57 s.", "Its runs, timed or not, include those on the perfect crystal, and any on an element, but not those behind its hull of competing phases."]}}